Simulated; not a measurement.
{"formula": "Fr2LaAgBr6", "space_group": "Fm-3m", "property": "refractive index and optical absorption", "method": {"name": "r²SCAN+rVV10 by independent particles, moved to HSE06's gap, without excitons, local fields, phonons or spin–orbit coupling", "program": "dft", "known_error": "In our tests on 54 crystals with direct gaps over 1.2 eV, it missed the refractive index measured below the gap by 3% on average, while Abbe numbers were about a quarter too high, and absorption near the edge was often only half the measured."}, "notes": ["r²SCAN+rVV10 misplaces the f levels of La, so the transitions from or to them are unreliable.", "The onsets rest on HSE06's gap, which is too narrow in such halides, and leave out excitons, which lower a real edge and so take back part of that error. In our tests on five, that gap lay from 1.5 eV under the measured edge of absorption to 0.3 above it.", "The remaining notes are on the crystal's structure and ground state.", "Nearly all the compounds of Fr from which the hull is built are copies of like elements' compounds, so a missing competing phase is likelier than usual.", "r²SCAN+rVV10 puts Cu's and Ag's filled d levels too high, so such a compound's gap is typically 1 to 2 eV too narrow, and can close.", "With spin–orbit coupling a gap in r²SCAN+rVV10 is usually too narrow, so it needn't be nearer the real one than the gap without."], "caution": "Some of these results are doubtful; see the notes after them.", "values": {"refractive_index_at_long_wavelengths": 1.82, "electronic_permittivity": 3.31, "refractive_index_at_589_nm": 1.86, "abbe_number": 32, "onset_of_direct_absorption_at_1_per_μm_eV": 5.13, "onset_above_band_gap_eV": 0.6, "onset_of_direct_absorption_at_10_per_μm_eV": 5.45, "direct_absorption_at_589_nm_per_μm": 0, "efficiency_of_an_ideal_solar_cell_0.5_μm_thick_by_direct_absorption_percent": 0.0}, "structure": {"cell": {"a": 11.434}, "sites": [["Fr", "8c", 0.25, 0.25, 0.25], ["Ag", "4a", 0, 0, 0], ["La", "4b", 0.5, 0.5, 0.5], ["Br", "24e", 0.246, 0, 0]], "relaxed_in": "r²SCAN+rVV10", "starting_structure": "a guess, made by putting other elements into another crystal's structure, with its cell estimated from like compounds, by learned potentials and a fit to DFT's volumes"}, "ground_state": {"method": "r²SCAN+rVV10", "program": "dft", "energy_above_hull_meV_per_atom": 11, "magnetic_order": "none"}, "notes_on_the_results": {"notes": ["Every transition is moved up by 1.21 eV, which makes the least direct gap 4.97 eV, as in HSE06. The band gap in HSE06 is 4.54 eV, and without phonons nothing is absorbed between the two.", "The transition across r²SCAN+rVV10's least direct gap, at L, is forbidden or nearly so: its Kane energy 2|p|²/m is under 0.01 eV. The first transition at that point whose mean Kane energy is 1 eV or more lies 1.76 eV higher.", "Up to 12 eV, the mean ε₂, smoothed by 0.1 eV, has peaks of 2.3 at 6.2 eV, 6.7 at 6.8 eV, 4.0 at 7.5 eV and 4.1 at 8.4 eV.", "Spin–orbit coupling, which is left out, narrows the least direct gap by 0.10 eV, and may move the onsets by as much."]}, "run_times": {"this_property": ["HSE06 single point with band energies (10 atoms, 16 k-points, bands at 3 k-points): 17 s on 16 vCPUs (Intel Xeon).", "r²SCAN+rVV10 single point with independent-particle optics, 2 runs (10 atoms, 4×4×4 k-mesh): 28 s (1 k-point for the optics, 42 empty bands) and 2.5 min (76 empty bands, k·p interpolation between the k-points) on 4 vCPUs (Intel Xeon).", "Together these used 16 vCPU-minutes."]}}